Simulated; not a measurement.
{"formula": "Ca3(PO4)2", "space_group": "R-3m", "property": "surface energy and band edges", "of": {"face": "(0 0 0 1)", "termination": "Ca, with 3 O at 0.57 Å beneath it as cut"}, "method": {"name": "r²SCAN on a slab, with HSE06 for the band edges that are marked so", "program": "dft", "known_error": "In our tests on ten faces, ionisation energies were on average 0.4 eV off in HSE06 and 0.8 in r²SCAN, and up to 1.1 and 1.7 too low (MgO), and seven faces' affinities 0.3 and 0.4 eV off on average, and up to 0.9 and 1.2; the surface energy is untested."}, "notes": ["The cut breaks 25.2 Ca–O (2.49 Å) bonds per nm², for the two new faces together.", "The slab is bare and stoichiometric. A learned potential (PET-OMat) chose its cut and starting positions, from which r²SCAN relaxed it, with its middle held. A reconstruction may have been missed.", "The remaining notes are on the crystal's structure and ground state.", "The measured crystal that matches it was made under high pressure, and may be only metastable at normal pressure.", "A real form can lie above another if it is made at high pressure or temperature. DFT can also misrank two forms, as r²SCAN puts rutile above anatase, and hcp Co above bcc.", "The gap in r²SCAN is typically 20 to 30% too narrow, by our tests."], "caution": "Some of these results are doubtful; see the notes after them.", "values": {"surface_energy_J_per_m2": 0.76, "ionisation_energy_eV": 4.84, "electron_affinity_eV": -1.46, "ionisation_energy_hse06_eV": 5.61, "electron_affinity_hse06_eV": -1.88, "tensile_surface_stress_averaged_over_directions_N_per_m": 0.0, "outer_atoms_move_out_from_slab_middle_A": {"Ca": -0.18}}, "structure": {"cell": {"a": 5.245, "c": 18.638}, "sites": [["Ca", "3a", 0, 0, 0], ["Ca", "6c", 0, 0, 0.2032], ["P", "6c", 0, 0, 0.4051], ["O", "6c", 0, 0, 0.3233], ["O", "18h", 0.1602, 0.8398, 0.567]], "relaxed_in": "r²SCAN", "starting_structure": "a measured one from the Crystallography Open Database", "slab": {"atoms": 39, "thickness_A": 18.6, "surface_cell": {"a": 5.24, "b": 5.24, "gamma": 120.0}}}, "ground_state": {"method": "r²SCAN", "program": "dft", "energy_above_hull_meV_per_atom": 15, "magnetic_order": "none"}, "notes_on_the_results": {"notes": ["The slab's lowest empty level lies 1.8 eV below the crystal's conduction band. It isn't counted as a state of the face, since it is bound by under 0.7 eV, if at all, and so probably spreads into the vacuum.", "The gap is wider than any in our tests, so the band edges may be off by more than in those.", "The remaining notes are on the crystal's structure and ground state.", "The crystal lies 15 meV per atom above another structure of this formula, one from the Materials Project in space group R3."]}, "run_times": {"this_property": ["The learned potential PET-OMat, first guess at the structure, which DFT may not use (13 atoms): 14 s on 4 vCPUs (AMD EPYC).", "The learned potential PET-OMat, screening and relaxations of candidate slabs, 3 runs (at most 128 atoms): from 2.9 min (1 face) to 15 min (14 faces) on 16 vCPUs, summing to 21 min.", "r²SCAN relaxation in a fixed cell, 2 runs (16 k-points, cell with vacuum): 38 s (26 atoms, 5 steps) and 2.0 min (39 atoms, 6 steps) on 4 vCPUs (Intel Xeon).", "r²SCAN single point, 3 runs: from 4 s (13 atoms, 4×4×4 k-mesh) to 29 s (39 atoms, 16 k-points, cell with vacuum) on 4 vCPUs, summing to 48 s.", "r²SCAN single point with band energies, 3 runs (cell with vacuum): from 35 s (39 atoms, 16 k-points, bands at 38 k-points) to 98 s (130 atoms, 6 k-points, bands at 17 k-points) on 16 vCPUs (AMD EPYC), summing to 3.0 min.", "r²SCAN single point with band energies (13 atoms, 36 k-points, bands at 1 k-point): 8 s on 4 vCPUs (AMD EPYC).", "HSE06 single point with band energies (13 atoms, 36 k-points, bands at 1 k-point): 9 s on 16 vCPUs (AMD EPYC).", "r²SCAN single point, 5 runs: from 9 s (13 atoms, 72 k-points) to 41 s (39 atoms, 12 k-points, cell with vacuum) on 4 vCPUs (AMD EPYC), summing to 99 s.", "r²SCAN single point, 4 runs (cell with vacuum): from 14 s (78 atoms, 4 k-points) to 46 s (130 atoms, 6 k-points) on 16 vCPUs (AMD EPYC), summing to 1.9 min.", "HSE06 single point, 3 runs (cell with vacuum): from 21 s (26 atoms, 9 k-points) to 79 s (78 atoms, 4 k-points) on 16 vCPUs (AMD EPYC), summing to 2.5 min.", "r²SCAN relaxation in a fixed cell, 4 runs (cell with vacuum): from 25 s (39 atoms, 12 k-points, 8 steps) to 75 s (130 atoms, 6 k-points, 7 steps) on 16 vCPUs (AMD EPYC), summing to 2.9 min.", "r²SCAN single point with band energies (13 atoms, 4×4×4 k-mesh, bands at 1 k-point): 4 s on 4 vCPUs (AMD EPYC).", "Together these used 8.6 vCPU-hours.", "These runs were for 3 cuts of its faces together."]}}